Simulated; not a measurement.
{"reaction": "[Y(SMe)3]2 → 2 Y(SMe)3", "what": "Splitting the dimer of tris(methanethiolato)yttrium, in the gas", "ligands": {"SMe": "methanethiolato"}, "about": "Each species is calculated as one uncharged molecule in vacuum, in its lowest form found, whatever its form in a real solid, liquid or vapour. Molecules are chosen to fill series, and some have never been made.", "series": ["Splitting the dimer of M(SMe)3, in the gas", "Splitting the dimer of YZ3, in the gas"], "method": {"program": "The DFT code, in Gaussian basis sets, with all electrons and scalar relativity (X2C).", "structures": "Shapes, conformers and spins were searched with the learned potential OrbMol-v2. The lowest few of each spin were then relaxed in PBE0-D3(BJ), which also gave the harmonic vibrations. That used x2c-TZVPPall on C and H, and the energies' basis on other atoms.", "energies": "Single points on those structures, each with a search for lower electronic states, in x2c-TZVPPall (quadruple zeta from K on) with added diffuse functions, and with no counterpoise correction. Open shells are unrestricted, and so is a singlet where that lowers it. Each species has the spin that is lowest in ωB97M-V, which is the main method. ωB97M(2) is a double hybrid.", "CCSD(T)": "On restricted Hartree–Fock orbitals, in x2c-TZVPPall, plus MP2's change on going to x2c-QZVPPall with added diffuse functions. Hf to Hg instead have cc-pwCVTZ-PP and cc-pwCVQZ-PP, with core potentials. The valence is correlated, with any shells just under it, and the rest is frozen. It isn't extrapolated to a complete basis.", "thermal_terms": "An ideal gas at 1 bar, of rigid rotors with PBE0-D3(BJ)'s unscaled harmonic vibrations. The entropy of modes under about 100 cm⁻¹ is damped by Grimme's formula. Only one conformer counts, so entropies and free energies of floppy molecules are rough. All the methods share these terms, and the spin–orbit shift.", "charges_and_bond_orders": "Intrinsic charges and spin populations come from the DFT code's own form of intrinsic atomic orbitals, and bond orders are Wiberg–Mayer indices in similar orbitals.", "spin_orbit_coupling": "Its shift is that of self-consistent two-component PBE0, in a triple-zeta basis with spin–orbit core potentials on heavy atoms. A light degenerate radical has its first-order lowering instead, and a free F, Cl or Br atom has its hydride's shift plus that lowering (an atom's from the DFT code's built-in PBE atom)."}, "check_against_measurements": "This reaction counts as unchecked, as the check had too few cases like it. On 20 measured enthalpies of splitting dimers (halides of Li, Na, K, Al, Ga, In, Sn and Fe, and Al2Me6), ωB97M-V is off by a mean of 5 kJ/mol (3.1%), and passes the marks that were set beforehand.", "check_of_the_search": "Of 139 random reactions that were searched again, with 2.5 times the effort and other random starts, 0 of 263 species and 2 of 32 saddles came out over 4 kJ/mol lower. The largest fall in a barrier was 41 kJ/mol (13%). The reaction enthalpies moved by a mean of 0.1 kJ/mol (0.04%). That leaves out 1 whose repeat hadn't ended.", "products_less_reactants": {"enthalpy_at_298_K_kJ_per_mol": {"ωB97M-V": 306.2, "PBE0-D3(BJ)": 309.9, "r²SCAN-D4": 292.6, "ωB97M(2)": 317.4, "CCSD(T)": 314.2}, "agreement": "The 5 values agree on its sign. They span 25 kJ/mol, or 8% of ωB97M-V's.", "its_parts_kJ_per_mol": {"ωB97M-V electronic energy": 313.8, "spin–orbit shift": -0.1, "PBE0-D3(BJ) zero-point energy": -9.5, "heating to 298 K": 1.9}, "PBE0-D3(BJ)_entropy_at_298_K_J_per_mol_K": 219, "ωB97M-V_Gibbs_energy_at_1_bar_kJ_per_mol": {"298 K": 241, "500 K": 199, "700 K": 160}, "D3(BJ)_dispersion's_part_of_PBE0's_value_kJ_per_mol": 45.9}, "ceilings_on_the_rate": {"method": "A rough ceiling, as no path was searched: the equilibrium constant, times the rate at which the two products would rejoin if every collision of hard spheres 5 Å across did so, and at most kT/h. A barrier to rejoining, a change of spin or the need to line up makes the real rate lower, perhaps by powers of ten. It's the forward rate alone, in the high-pressure limit, so a small molecule at a reactor's pressure can be far slower, and a surface far faster. The rates aren't checked against measurements, and an error of 10 kJ/mol changes one 8-fold at 300 °C. The methods share their entropies, whose error can be tenfold too, and isn't in the spread.", "200 °C": {"log10_of_the_rate_per_s": {"ωB97M-V": -13.4, "PBE0-D3(BJ)": -13.8, "r²SCAN-D4": -11.9, "ωB97M(2)": -14.6, "CCSD(T)": -14.2}, "spread_across_methods_in_powers_of_ten": 2.7, "in_ωB97M-V": {"set_by": "the products' parting", "ΔH_kJ_per_mol": 304, "log10_of_the_prefactor_of_exp(−ΔH/RT)_per_s": 20.2}}, "300 °C": {"log10_of_the_rate_per_s": {"ωB97M-V": -7.6, "PBE0-D3(BJ)": -8.0, "r²SCAN-D4": -6.4, "ωB97M(2)": -8.7, "CCSD(T)": -8.4}, "spread_across_methods_in_powers_of_ten": 2.3, "in_ωB97M-V": {"set_by": "the products' parting", "ΔH_kJ_per_mol": 302, "log10_of_the_prefactor_of_exp(−ΔH/RT)_per_s": 19.9}}, "400 °C": {"log10_of_the_rate_per_s": {"ωB97M-V": -3.7, "PBE0-D3(BJ)": -3.9, "r²SCAN-D4": -2.6, "ωB97M(2)": -4.5, "CCSD(T)": -4.3}, "spread_across_methods_in_powers_of_ten": 1.9, "in_ωB97M-V": {"set_by": "the products' parting", "ΔH_kJ_per_mol": 301, "log10_of_the_prefactor_of_exp(−ΔH/RT)_per_s": 19.7}}}, "species": [{"species": "[Y(SMe)3]2", "name": "tris(methanethiolato)yttrium dimer", "formula": "C6H18S6Y2", "spin": "singlet", "starts_relaxed": {"by the learned potential": 88, "by DFT, until clearly higher": 4}, "in_PBE0-D3(BJ)": {"bonds_to_the_centre": [{"ligand": "SMe", "count": 2, "distances_Å": {"Y–S": 2.534}, "bond_order": 0.9, "relaxed_force_constant_N_per_m": 163, "ligand's_intrinsic_charge_e": -0.34}, {"ligand": "SMe", "count": 2, "binds": "bridging", "distances_Å": {"Y–S": [2.747, 2.749]}, "sum_of_those_bonds'_orders": 1.1, "ligand's_intrinsic_charge_e": -0.3}, {"ligand": "SMe", "count": 2, "binds": "bridging", "distances_Å": {"Y–S": [2.74, 2.769]}, "sum_of_those_bonds'_orders": 1.07, "ligand's_intrinsic_charge_e": -0.3}], "angles_degrees": {"S–Y–S": [70, 71, 109, 123, 128]}, "distance_between_the_centres_Å": 3.187, "bond_order_between_the_centres": 0.1, "centre's_charge_e": {"intrinsic": 0.94, "Bader": 1.97}, "dipole_moment_D": 0.02, "highest_filled_level_eV": -6.57, "orbital_gap_eV": 4.7, "zero_point_energy_kJ_per_mol": 616.9, "entropy_at_298_K_J_per_mol_K": 740, "strongest_harmonic_infrared_bands_[cm⁻¹,km/mol]": [[231, 48], [275, 147], [351, 252], [2875, 150], [3063, 123]], "atoms_Å": "Y 0.000 0.000 0.000; C 1.615 1.324 1.996; S 0.340 0.129 2.507; H 1.389 2.313 2.390; H 2.594 1.004 2.348; H 1.725 1.453 0.898; C 1.677 3.096 -1.727; S 0.091 2.216 -1.619; H 1.773 3.746 -0.859; H 2.510 2.396 -1.760; H 1.678 3.708 -2.628; C -3.219 1.789 -1.341; S -2.347 0.196 -1.400; H -3.921 1.832 -2.172; H -2.519 2.619 -1.408; H -3.771 1.847 -0.405; Y -0.236 -0.024 -3.178; C 2.982 -1.813 -1.836; S 2.111 -0.220 -1.779; H 2.281 -2.643 -1.785; H 3.548 -1.865 -2.764; H 3.673 -1.863 -0.996; C -1.845 -1.345 -5.179; S -0.565 -0.155 -5.687; H -1.617 -2.337 -5.565; H -2.821 -1.025 -5.541; H -1.965 -1.467 -4.081; C -1.912 -3.119 -1.452; S -0.326 -2.241 -1.560; H -2.743 -2.418 -1.396; H -1.904 -3.750 -0.565; H -2.020 -3.751 -2.333"}}, {"species": "Y(SMe)3", "name": "tris(methanethiolato)yttrium", "formula": "C3H9S3Y", "spin": "singlet", "starts_relaxed": {"by the learned potential": 32, "by DFT, until clearly higher": 2}, "in_PBE0-D3(BJ)": {"bonds_to_the_centre": [{"ligand": "SMe", "count": 3, "distances_Å": {"Y–S": 2.531}, "bond_order": 0.99, "relaxed_force_constant_N_per_m": 163, "ligand's_intrinsic_charge_e": -0.35}], "angles_degrees": {"S–Y–S": [120]}, "centre's_charge_e": {"intrinsic": 1.06, "Bader": 1.98}, "dipole_moment_D": 0.04, "highest_filled_level_eV": -6.78, "orbital_gap_eV": 4.79, "zero_point_energy_kJ_per_mol": 303.7, "entropy_at_298_K_J_per_mol_K": 479, "strongest_harmonic_infrared_bands_[cm⁻¹,km/mol]": [[365, 215], [716, 10], [1366, 20], [2989, 54], [3107, 62]], "atoms_Å": "Y 0.000 0.000 0.000; C -1.408 0.899 2.650; S 0.349 0.442 2.467; H -1.977 0.836 1.711; H -1.886 0.231 3.364; H -1.482 1.924 3.007; C -1.637 -0.185 -2.665; S -2.287 0.315 -1.035; H -0.565 -0.429 -2.653; H -2.168 -1.069 -3.013; H -1.778 0.626 -3.377; C 3.050 -0.735 0.009; S 1.934 -0.779 -1.434; H 3.454 -1.730 0.187; H 2.556 -0.410 0.935; H 3.867 -0.042 -0.184"}}], "notes_on_the_results": {"remarks": ["The dimer is bridged by 4 SMe."]}, "run_times": ["search over shapes, conformers and spins, with the learned potential OrbMol-v2, 2 runs (16 to 32 atoms): 103 to 931 s each on 4 vCPUs (AMD EPYC).", "PBE0-D3(BJ) relaxations and vibrations, in the DFT code (32 atoms): 4,103 s on 16 vCPUs (AMD EPYC).", "single points in four functionals, with PBE0's charges and bond orders, in the DFT code (32 atoms): 367 s on 16 vCPUs (AMD EPYC).", "PBE0-D3(BJ) relaxations and vibrations, in the DFT code (16 atoms): 232 s on 8 vCPUs (AMD EPYC).", "single points in four functionals, with PBE0's charges and bond orders, in the DFT code (16 atoms): 340 s on 8 vCPUs (Intel Xeon).", "PBE0 single points without and with spin–orbit coupling, in the DFT code (32 atoms): 54 s on 16 vCPUs (AMD EPYC).", "CCSD(T) in a triple-zeta basis, and MP2 in a quadruple-zeta one, in the DFT code (32 atoms): 92 s on one H200.", "PBE0 single points without and with spin–orbit coupling, in the DFT code (16 atoms): 22 s on 8 vCPUs (AMD EPYC).", "CCSD(T) in a triple-zeta basis, and MP2 in a quadruple-zeta one, in the DFT code (16 atoms): 341 s on 16 vCPUs (AMD EPYC)."]}